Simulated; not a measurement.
{"formula": "Y4PdIn3", "space_group": "P4/mmm", "property": "magnetic moments under pressure", "method": {"name": "r²SCAN, from cells of slightly less and more volume with the shape and atoms relaxed, at 0 K", "program": "dft", "known_error": "In our tests of r²SCAN on three strongly magnetic metals, the net moment's fall with pressure was within 12% of the measured one in two of them, but three times too small in YFe₂, and in 29 crystals whose d ln m/d ln V was 1 or more, another meta-GGA found no magnetic order in half, and typically differed by a factor of two in the rest."}, "caution": "The crystal's structure or ground state is in some doubt; see the notes after the results.", "structure": {"cell": {"a": 3.528, "c": 16.231}, "sites": [["Y", "2g", 0, 0, 0.1055], ["Y", "2g", 0, 0, 0.368], ["Pd", "1c", 0.5, 0.5, 0], ["In", "1d", 0.5, 0.5, 0.5], ["In", "2h", 0.5, 0.5, 0.2378]], "relaxed_in": "r²SCAN", "starting_structure": "a calculated one from the Alexandria database"}, "values": {"log_moment_slope_with_log_volume": 0.93, "hydrostatic_bulk_modulus_GPa": 67.7}, "ground_state": {"method": "r²SCAN", "program": "dft", "energy_above_hull_meV_per_atom": 51, "magnetic_order": "antiferromagnetic", "kind_of_order_is_decided_in_this_method": false}, "notes_on_the_results": {"notes": ["With 2% less and more volume (steps of 0.02 in ln V), and the shape and atoms relaxed, in the same magnetic order, the pressure changes by +1.41 and −1.30 GPa, which is a bulk modulus of 67.7 GPa. Each 1% of volume changes a by 0.35% and c by 0.31%.", "The integral of the spin density's size, which is 0.08 μB per atom, changes by −1.86% when squeezed and by +1.86% when stretched, so d ln m/d ln V is 0.93.", "The remaining notes are on the crystal's structure and ground state.", "The magnetic order is undecided, since the lowest states are too close to rank with confidence. Only some starts reach its moments, and DFT often gives such a metal moments that the real one lacks, so this one's may not be real."]}, "run_times": {"this_property": ["r²SCAN relaxation in a fixed cell, 7 runs (8 atoms, 484 k-points, spin-polarised): from 16 s (1 step) to 68 s (2 steps) on 16 vCPUs, summing to 4.4 min."]}}